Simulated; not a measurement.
{"formula": "KCo2CrCl8", "space_group": "R-3", "property": "relaxed structure and formation energy", "method": {"name": "r²SCAN+U+rVV10 (U = 2.3 eV on Co and 1 eV on Cr)", "program": "dft", "known_error": "On oxides and halides with a U in our tests, it missed measured formation enthalpies by 0.03 eV per atom and volumes by 2% on average. Its competing phases and elements may have used any of our builds. Put on one zero, their energies agreed within 0.13 meV per atom in nine of ten, but about one magnetic run in fifty ended in another state."}, "notes": ["A learned potential took the relaxation's first steps, and DFT finished it. No distortion of lower symmetry was looked for, except any that an order of spins or orbitals brings, so the crystal may be unstable against one.", "The hull is built from a list of measured and predicted phases of these elements, in the same method. Most of those were relaxed by a learned potential and then loosely by DFT, which in a few left the potential's cell as it was.", "The energies of the metals with a U, and of O₂, F₂ and Cl₂, each have a shift that is fitted to measured formation enthalpies.", "A label such as Cl1 counts that element's sites, in the structure's order.", "The formation energy is relative to bcc K, Co's fitted energy, Cr's fitted energy and Cl₂'s fitted energy.", "Our list of phases has no other structure of this formula, so none was compared.", "In our tests on five chlorides and bromides, the gap in r²SCAN with a U was up to 1.5 eV too narrow.", "r²SCAN+U+rVV10 can choose the wrong magnetic order, or give one to a crystal that really has none."], "caution": "Some of these results are doubtful; see the notes after them.", "structure": {"cell": {"a": 6.093, "c": 26.358}, "sites": [["K", "3a", 0, 0, 0], ["Co", "6c", 0, 0, 0.2426], ["Cr", "3b", 0, 0, 0.5], ["Cl", "6c", 0, 0, 0.3261], ["Cl", "18f", 0.0264, 0.327, 0.5519]], "relaxed_in": "r²SCAN+U+rVV10 (U = 2.3 eV on Co and 1 eV on Cr)", "before_relaxation": {"source": "a calculated one from the Alexandria database", "space_group": "R-3", "cell": {"a": 6.147, "c": 28.832}, "sites": [["K", "3a", 0, 0, 0], ["Co", "6c", 0, 0, 0.2381], ["Cr", "3b", 0, 0, 0.5], ["Cl", "6c", 0, 0, 0.3142], ["Cl", "18f", 0.0094, 0.3172, 0.5484]]}}, "values": {"formation_energy_eV_per_atom": -1.313, "energy_above_hull_meV_per_atom": 79, "band_gap_eV": 2.02, "gap_is_direct": false, "least_direct_gap_eV": 2.05, "density_g_per_cm3": 2.9, "volume_Å3_per_atom": 23.54, "magnetic_order": "ferrimagnetic", "kind_of_order_is_decided_in_this_method": false, "net_moment_μB_per_formula_unit": 3.0, "dimensions_of_bonding": 3, "is_polar": false, "nearest_neighbours_Å": {"Co–Cl": 2.2, "Cr–Cl": 2.35, "K–Cl": 3.52}, "neighbours": {"K": "12 Cl (6 at 3.52 and 6 at 3.62 Å) [KCl₁₂ cuboctahedron]", "Co": "4 Cl (1 at 2.20 and 3 at 2.30 Å) [CoCl₄ tetrahedron, angles 106 to 113°]", "Cr": "6 Cl at 2.35 Å [CrCl₆ octahedron]", "Cl1": "1 Co at 2.20 Å and 3 K at 3.52 Å", "Cl2": "1 Co at 2.30 Å, 1 Cr at 2.35 Å (Co–Cl–Cr 121°) and 1 K at 3.62 Å"}, "lowest_mixture_of_other_formulas": [{"formula": "CoCl2", "space_group": "R-3m", "share_of_atoms": 0.5, "formation_energy_eV_per_atom": -1.06, "structure_is_from": "the Materials Project"}, {"formula": "K3Cr2Cl9", "space_group": "P6_3/mmc", "share_of_atoms": 0.389, "formation_energy_eV_per_atom": -1.809, "structure_is_by_analogy": true}, {"formula": "CrCl3", "space_group": "R-3", "share_of_atoms": 0.111, "formation_energy_eV_per_atom": -1.428, "structure_is_from": "the Materials Project"}], "energy_above_that_mixture_meV_per_atom": 79}, "notes_on_the_results": {"notes": ["Through its 4 Cl, Co shares corners with 3 Cr. Through its 6 Cl, Cr shares corners with 6 Co. That count leaves out K.", "The magnetic order is undecided, since the lowest states are too close to rank with confidence.", "Occupations of the d shells' natural orbitals, out of 1 for each spin, with U = 2.3 eV on Co and 1 eV on Cr: Co, majority 1.00 × 2, 0.99 × 3 and minority 0.99 × 2, 0.14, 0.10 × 2; Cr, majority 0.98 × 3, 0.37 × 2 and minority 0.26 × 2, 0.09, 0.08 × 2.", "The electrons with a U may settle in several states, and this is the lowest that a search found in this cell.", "The band gap is indirect, from a point near k = (0.67, −0.36, 0.44) to the zone-boundary point k = (0, 0.5, 1). Both edges of the gap belong to the minority spin. The least direct gap within one spin lies at a point near k = (0.57, −0.24, 1.42). Here k is in the reciprocal axes of the conventional cell."]}, "run_times": {"relaxation_and_ground_state": ["The learned potential PET-OMat, first guess at the structure, which DFT may not use (12 atoms): 6 s on 4 vCPUs (AMD EPYC).", "r²SCAN+U+rVV10 single point, 8 runs (12 atoms, spin-polarised): from 11 s (25 k-points, light settings) to 25 s (32 k-points, light settings) on 4 vCPUs (Intel Xeon), summing to 2.2 min.", "r²SCAN+U+rVV10 single point, 13 runs (spin-polarised, light settings): from 6 s (24 atoms, 16 k-points) to 25 s (24 atoms, 54 k-points) on 16 vCPUs, summing to 2.4 min.", "r²SCAN+U+rVV10 search for the lowest filling of the orbitals, 2 runs (12 atoms, 16 k-points, spin-polarised, light settings): 34 to 93 s each on 4 vCPUs (Intel Xeon).", "r²SCAN+U+rVV10 relaxation, 5 runs (spin-polarised): from 7 s (12 atoms, 32 k-points, 2 steps) to 25 s (12 atoms, 196 k-points, 5 steps) on 16 vCPUs, summing to 84 s.", "r²SCAN+U+rVV10 single point (12 atoms, 32 k-points, light settings): 2.2 min on 4 vCPUs (Intel Xeon).", "r²SCAN+U+rVV10 single point with band energies, 3 runs (12 atoms, 196 k-points, spin-polarised): from 16 s (bands at 15 k-points) to 27 s (bands at 38 k-points) on 16 vCPUs (Intel Xeon), summing to 62 s.", "Together these used 1.7 vCPU-hours."]}}